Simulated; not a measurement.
{"formula": "ScPtZn2", "space_group": "Fm-3m", "property": "plasma frequency and Fermi velocity", "method": {"name": "r²SCAN", "program": "The DFT code and BoltzTraP2 26.3.1", "known_error": "In our tests on 28 metals, its plasma frequencies missed the measured ones by 13% in the median and were mostly too high, most of all in the magnets Fe and FeSn, at 1.7 and 2.6 times the measured."}, "notes": ["BoltzTraP2 interpolated the bands from 288 irreducible k-points. The sums over the Fermi surface are at 300 K, without spin–orbit coupling. The plasma frequency is Drude's, unscreened. All electrons are taken to have one mean free path λ, which isn't calculated. Correlations that make electrons heavier are left out."], "values": {"plasma_frequency_eV": 5.4, "rms_fermi_velocity_1e5_m_per_s": 7.27, "resistivity_times_mean_free_path_1e-16_ohm_m2": 12.5}, "structure": {"cell": {"a": 6.248}, "sites": [["Sc", "4a", 0, 0, 0], ["Pt", "4b", 0.5, 0.5, 0.5], ["Zn", "8c", 0.25, 0.25, 0.25]], "relaxed_in": "r²SCAN", "starting_structure": "a calculated one from the Open Quantum Materials Database"}, "ground_state": {"method": "r²SCAN", "program": "dft", "energy_above_hull_meV_per_atom": 53, "magnetic_order": "none"}, "notes_on_the_results": {"notes": ["On their own k-mesh, these sums have 0.32 states per eV and atom at the Fermi level.", "The remaining notes are on the crystal's structure and ground state.", "The crystal's relaxation began in space group I4/mmm with 4 atoms in the primitive cell, and ended within 0.03 Å of the higher symmetry of space group Fm-3m.", "Another structure of this formula, one from OQMD in space group Pmmn, lies 29 meV per atom below the crystal."]}, "run_times": {"this_property": ["r²SCAN single point with band energies, 3 runs (4 atoms, 9×9×9 k-mesh): from 9 s (bands at 114 k-points) to 14 s (bands at 288 k-points) on 4 vCPUs (Intel Xeon), summing to 36 s.", "BoltzTraP2, band interpolation and Boltzmann transport, 2 runs (4 atoms, 3 bands): 6 s (114 irreducible k-points) and 6 s (288 irreducible k-points) on 4 vCPUs (AMD EPYC).", "Together these used 3.2 vCPU-minutes."]}}